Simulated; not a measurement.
{"property": "hyperfine couplings of a paramagnetic defect, as ESR and ENDOR would see them", "host": "β-Ga₂O₃", "formula": "Ga2O3", "defect": "Li on a site of Ga", "symbol": "Li_Ga", "charge": 0, "spin_S": "1", "lies_on": "site 1 of Ga's 2 kinds (4 O at a mean 1.84 Å in the crystal)", "method": "Every coupling is calculated by DFT, and not measured, in the plane-wave PAW program VASP 6.6.1 (a patched build), with the tensors as in Szász, Hornos, Marsman and Gali (Phys. Rev. B 88, 075202). Each is under its method's name: the screened hybrid HSE06; DD-PBE0, an unscreened hybrid with a share of 1/ε∞ = 0.265 of exact exchange (with ε∞ from r²SCAN in our DFT code); the meta-GGA r²SCAN; or the GGA PBEsol. With less exact exchange a trapped carrier tends to spread further. The cell has 170 sites, on r²SCAN's lattice from our DFT code, with the Γ point alone, a cutoff of 435 eV and the PAW files Ga_d_GW, Li_sv_GW and O. The starting structure and the spin came from an earlier search over sites, shapes and spins, in r²SCAN and HSE06 in our DFT code. HSE06 relaxed it at that spin, aiming at forces under 0.05 eV/Å. Each method was then made self-consistent at that one structure and spin, from HSE06's orbitals. The contact term includes VASP's perturbative term for the core's polarisation at O, which VASP finds with a GGA's potential in every method. It leaves out the frozen core's polarisation at Ga. No zero-field splitting is given, since this method can't give one for spins on heavier atoms or on separate anions. The calculation is scalar-relativistic, with no spin–orbit coupling, and so has no g shift and no orbital term. It has no vibrations either. Nuclear spins, moments and abundances are from EasySpin's table, after Stone (IAEA INDC(NDS)-0658 and 0650).", "lab_check": "For nuclei other than transition-metal guests' own, the method passed its check against 73 measured couplings of 45 centres: HSE06's median error in a coupling's size was 7%, with 65 within 30%. DD-PBE0's was 7%, r²SCAN's 10% and PBEsol's 19%. HSE06's median error in 16 measured quadrupole couplings' sizes was 8%, and 58 of 71 centres had the point group of their source's model. Signs weren't checked, and many of the measured values were read from abstracts or from others' tables. Another 8 measured centres have no finished calculation.", "known_error": "In tests in HSE06 on a few centres, the largest coupling of the atom with the most spin changed by up to 7% in a cell twice as large (5 centres, in SiC, AlN, Si₃N₄ and HfO₂), by up to 3% with a higher cutoff and finer grids (9 centres), and by under 1% when relaxed further (10). In the first two of those tests, weaker couplings changed by up to 11% and 6%. All of those were at the Γ point. For five more centres in smaller cells of InGaZnO₄, In₂O₃ and ZnO, three of them at a mean-value point, the higher cutoff and finer grids changed none by over 4%. In narrower gaps the spin reaches further, and the errors are larger: for Se⁺ in Si, in PBEsol, 512 sites on a mesh changed the nearest Si's coupling by about 20%, and a weaker one by over a factor of two. Each PAW file was tested on a few small radicals or free ions, against all-electron X2C in PySCF in the same functional, with the coupling's operator by our own code. Each isotope below has VASP's error in a for the worst test with s-like spin, and for the worst with pure p or d spin, whose a comes from polarisation alone, where there was such a test. Those errors are percentages of the all-electron HSE06 value, and a positive one lies on the side away from zero. With p or d spin, much of r²SCAN's and PBEsol's difference from HSE06 in a is this error in the core's treatment, so b and the atoms' spins compare the functionals more fairly. The field gradients weren't tested in that way. Quadrupole couplings of B, Zn, Ga, Ge and In may be somewhat off. Searching 61 defects again, with three times the random moves, found a lower state at 7 of their 183 stable charges (4%).", "definitions": "Couplings are for H = S·A·I, with the state's whole spin S, and include the sign of the isotope's magnetic moment. The isotropic part a is the contact term. The axial part b is half of the dipolar principal value of largest size, so an axial tensor has a + 2b along its axis and a − b across it. At g = 2, 28.0 MHz splits a line by 1 mT. Vzz is the electric field gradient's principal value of largest size, and η is |Vxx − Vyy|/|Vzz|. In the methods other than HSE06, b and Vzz are from the principal values whose axes lie nearest to HSE06's. An atom's spin is the net spin, in electrons, of all the space that is nearer to it than to any other atom, so a vacancy's is shared among its neighbours. The parts by angular momentum are those within its PAW sphere, which misses much of a diffuse orbital and can take in some of a neighbour's. Places are in Å from the defect's middle. They and the axes are in the Cartesian frame of the primitive cell below. A small v is a vacancy.", "notes": ["The quadrupole coupling of Li may be somewhat too large. "], "structure_in_HSE06": {"in_words": "One Li lies on a 4-fold site of Ga, with 4 O at 1.81 to 1.97 Å.", "atoms_as_element_x_y_z_spin": ["Li 0.00 0.00 0.00 0.00", "O 1.10 1.44 0.11 0.02", "O -1.37 -0.08 1.22 0.00", "O 1.05 -1.62 0.21 0.83", "O -0.32 -0.08 -1.94 0.92"]}, "spin_on_all_atoms_by_element": {"HSE06": {"Ga": -0.04, "Li": -0.01, "O": 2.04}, "DD-PBE0": {"Ga": -0.04, "Li": -0.01, "O": 2.04}, "r²SCAN": {"Ga": -0.04, "Li": -0.01, "O": 2.05}, "PBEsol": {"Ga": -0.03, "Li": -0.01, "O": 2.04}}, "isotopes": {"⁷Li": {"I": "3/2", "γ/2π_MHz/T": 16.548, "Q_barn": -0.04, "natural_abundance_percent": 92.41, "tests_on_radicals": {"with s-like spin": {"all_electron_a_in_HSE06_MHz": 385, "VASP's_error_percent": {"HSE06": -5, "r²SCAN": -7, "PBEsol": -4}}}}, "¹⁷O": {"I": "5/2", "γ/2π_MHz/T": -5.774, "Q_barn": -0.0256, "natural_abundance_percent": 0.038, "tests_on_radicals": {"with s-like spin": {"all_electron_a_in_HSE06_MHz": -275, "VASP's_error_percent": {"HSE06": 3, "r²SCAN": 15, "PBEsol": 6}}, "with pure p spin": {"all_electron_a_in_HSE06_MHz": -58.8, "VASP's_error_percent": {"HSE06": 5, "r²SCAN": 69, "PBEsol": 19}}, "VASP's_error_in_b_in_HSE06_percent": 2}}, "⁶⁹Ga": {"I": "3/2", "γ/2π_MHz/T": 10.248, "Q_barn": 0.171, "natural_abundance_percent": 60.108, "tests_on_radicals": {"with s-like spin": {"all_electron_a_in_HSE06_MHz": 1783, "VASP's_error_percent": {"HSE06": -1, "r²SCAN": -3, "PBEsol": 0}}, "with pure p spin": {"all_electron_a_in_HSE06_MHz": -310, "VASP's_error_percent": {"HSE06": 22, "r²SCAN": 31, "PBEsol": 5}}, "VASP's_error_in_b_in_HSE06_percent": -2}}}, "about_the_shells": "No symmetry was imposed on the runs. The approximate point group has those of the crystal's operations that keep the nearby atoms within 0.07 Å (0.2 Å in a flexible network, if its bonds match), and the main spins and their couplings within 15%, in HSE06 or on a mesh if one was run. Spins and tensors are averaged over it, since the supercell and its k-point often have less symmetry than the defect. Where they split like nuclei by more than that, the group found is too low. A shell is the nuclei of one element that lie about as far from the defect's middle and whose principal values match within about 5% of the largest, by symmetry or by chance. Its values are their mean, and its place, neighbours and axis are those of one of them. Only the defect's own atoms, those with the most spin and the most strongly coupled are given, and none that lies nearly as close to the defect's image in the next cell. The values are for one frozen structure, whose spin can be gathered on fewer atoms than ESR finds. A real centre that hops or tunnels between like distortions shows their average, and one on another of the host's sites may differ.", "approximate_point_group": "C1", "shells": [{"nucleus": "⁷Li", "count": 1, "role": "the defect's own", "place_Å": "0.00 0.00 0.00", "from_the_nearest_atom_with_the_most_spin_Å": 1.97, "neighbours": "4 O at 1.81 to 1.97 Å", "spin_on_each_atom": {"HSE06": -0.005, "DD-PBE0": -0.005, "r²SCAN": -0.007, "PBEsol": -0.006}, "spin_in_its_sphere_in_HSE06": {"s": -0.001, "p": -0.002}, "isotropic_a_MHz": {"HSE06": -2.95, "DD-PBE0": -2.97, "PBEsol": -2.56}, "axial_b_MHz": {"HSE06": -1.53, "DD-PBE0": -1.55, "r²SCAN": -1.32, "PBEsol": -0.97}, "principal_values_in_HSE06_MHz": [-6.01, -2.06, -0.77], "axis_of_b_in_HSE06": "0.83 0.55 -0.08", "quadrupole_coupling_eQVzz/h_MHz": {"HSE06": 0.19, "DD-PBE0": 0.19, "r²SCAN": 0.17, "PBEsol": 0.14}}, {"nucleus": "¹⁷O", "count": 1, "role": "the one with the most spin in HSE06", "place_Å": "-0.32 -0.08 -1.94", "neighbours": "1 Li at 1.97 Å and 2 Ga at 2.02 Å", "spin_on_each_atom": {"HSE06": 0.923, "DD-PBE0": 0.929, "r²SCAN": 0.848, "PBEsol": 0.673}, "spin_in_its_sphere_in_HSE06": {"s": 0.013, "p": 0.724}, "isotropic_a_MHz": {"HSE06": -24.2, "DD-PBE0": -24.9, "r²SCAN": -49.4, "PBEsol": -11.8}, "core's_part_of_a_in_HSE06_MHz": 57.6, "axial_b_MHz": {"HSE06": -67.1, "DD-PBE0": -67.5, "r²SCAN": -62.3, "PBEsol": -46.9}, "principal_values_in_HSE06_MHz": [-158, 43.6, 42.1], "axis_of_b_in_HSE06": "0.99 0.01 0.10", "quadrupole_coupling_eQVzz/h_MHz": {"HSE06": -14.7, "DD-PBE0": -14.9, "r²SCAN": -13.2, "PBEsol": -8.67}, "η_in_HSE06": 0.21}, {"nucleus": "¹⁷O", "count": 1, "place_Å": "1.05 -1.62 0.21", "from_the_nearest_atom_with_the_most_spin_Å": 2.98, "neighbours": "2 Ga at 1.89 to 2.01 Å and 1 Li at 1.94 Å", "spin_on_each_atom": {"HSE06": 0.834, "DD-PBE0": 0.844, "r²SCAN": 0.756, "PBEsol": 0.635}, "spin_in_its_sphere_in_HSE06": {"s": 0.013, "p": 0.675}, "isotropic_a_MHz": {"HSE06": -29.4, "DD-PBE0": -30.0, "r²SCAN": -50.9, "PBEsol": -15.4}, "core's_part_of_a_in_HSE06_MHz": 54.3, "axial_b_MHz": {"HSE06": -63.4, "DD-PBE0": -64.2, "r²SCAN": -58.1, "PBEsol": -47.4}, "principal_values_in_HSE06_MHz": [-156, 34.3, 33.6], "axis_of_b_in_HSE06": "-0.23 -0.04 0.97", "quadrupole_coupling_eQVzz/h_MHz": {"HSE06": -12.6, "DD-PBE0": -12.8, "r²SCAN": -10.9, "PBEsol": -7.79}, "η_in_HSE06": 0.52}, {"nucleus": "⁶⁹Ga", "count": 1, "place_Å": "-0.01 -3.14 -0.19", "from_the_nearest_atom_with_the_most_spin_Å": 3.54, "neighbours": "4 O at 1.82 to 1.89 Å", "spin_on_each_atom": {"HSE06": -0.006, "DD-PBE0": -0.006, "r²SCAN": -0.007, "PBEsol": -0.004}, "spin_in_its_sphere_in_HSE06": {"s": -0.005, "p": -0.01, "d": 0.005}, "isotropic_a_MHz": {"HSE06": -40.2, "DD-PBE0": -40.1, "r²SCAN": -40.8, "PBEsol": -36.0}, "axial_b_MHz": {"HSE06": 0.67, "DD-PBE0": 0.68, "r²SCAN": 0.71, "PBEsol": 0.72}, "principal_values_in_HSE06_MHz": [-41.3, -40.4, -38.9], "axis_of_b_in_HSE06": "-0.20 -0.14 0.97", "quadrupole_coupling_eQVzz/h_MHz": {"HSE06": -24.3, "DD-PBE0": -24.5, "r²SCAN": -22.5, "PBEsol": -20.9}, "η_in_HSE06": 0.86}, {"nucleus": "¹⁷O", "count": 1, "place_Å": "0.50 -1.61 2.67", "from_the_nearest_atom_with_the_most_spin_Å": 4.93, "neighbours": "3 Ga at 1.85 to 2.00 Å", "spin_on_each_atom": {"HSE06": 0.123, "DD-PBE0": 0.117, "r²SCAN": 0.156, "PBEsol": 0.185}, "spin_in_its_sphere_in_HSE06": {"s": 0.005, "p": 0.11}, "isotropic_a_MHz": {"HSE06": -15.3, "DD-PBE0": -15.4, "r²SCAN": -18.4, "PBEsol": -11.3}, "core's_part_of_a_in_HSE06_MHz": 9.2, "axial_b_MHz": {"HSE06": -10.9, "DD-PBE0": -10.4, "r²SCAN": -13.4, "PBEsol": -15.0}, "principal_values_in_HSE06_MHz": [-37.1, -4.43, -4.39], "axis_of_b_in_HSE06": "-0.23 0.02 0.97", "quadrupole_coupling_eQVzz/h_MHz": {"HSE06": 3.53, "DD-PBE0": 3.65, "r²SCAN": 2.81, "PBEsol": 2.45}, "η_in_HSE06": 0.1}, {"nucleus": "⁶⁹Ga", "count": 2, "place_Å": "-0.05 -1.64 -3.19", "from_the_nearest_atom_with_the_most_spin_Å": 2.02, "neighbours": "6 O at 1.93 to 2.06 Å", "spin_on_each_atom": {"HSE06": -0.007, "DD-PBE0": -0.007, "r²SCAN": -0.008, "PBEsol": -0.006}, "spin_in_its_sphere_in_HSE06": {"s": -0.004, "p": -0.007}, "isotropic_a_MHz": {"HSE06": -32.5, "DD-PBE0": -32.2, "r²SCAN": -33.6, "PBEsol": -35.1}, "axial_b_MHz": {"HSE06": -0.4, "DD-PBE0": -0.41, "r²SCAN": -0.51, "PBEsol": -0.35}, "principal_values_in_HSE06_MHz": [-33.3, -32.2, -32.0], "axis_of_b_in_HSE06": "-0.37 0.74 0.57", "quadrupole_coupling_eQVzz/h_MHz": {"HSE06": 13.6, "DD-PBE0": 13.8, "r²SCAN": 12.3, "PBEsol": 11.3}, "η_in_HSE06": 0.48}, {"nucleus": "⁶⁹Ga", "count": 1, "place_Å": "3.04 -1.60 0.47", "from_the_nearest_atom_with_the_most_spin_Å": 4.41, "neighbours": "6 O at 1.92 to 2.08 Å", "spin_on_each_atom": {"HSE06": -0.006, "DD-PBE0": -0.006, "r²SCAN": -0.007, "PBEsol": -0.005}, "spin_in_its_sphere_in_HSE06": {"s": -0.003, "p": -0.006}, "isotropic_a_MHz": {"HSE06": -27.9, "DD-PBE0": -27.7, "r²SCAN": -28.7, "PBEsol": -28.1}, "axial_b_MHz": {"HSE06": 0.25, "DD-PBE0": 0.26, "r²SCAN": 0.23, "PBEsol": 0.22}, "principal_values_in_HSE06_MHz": [-28.4, -28.0, -27.4], "quadrupole_coupling_eQVzz/h_MHz": {"HSE06": -9.7, "DD-PBE0": -9.85, "r²SCAN": -8.41, "PBEsol": -7.36}, "η_in_HSE06": 0.87}, {"nucleus": "¹⁷O", "count": 1, "place_Å": "1.82 -1.59 -2.69", "from_the_nearest_atom_with_the_most_spin_Å": 2.72, "neighbours": "3 Ga at 1.85 to 1.93 Å", "spin_on_each_atom": {"HSE06": 0.041, "DD-PBE0": 0.039, "r²SCAN": 0.056, "PBEsol": 0.078}, "spin_in_its_sphere_in_HSE06": {"s": 0.001, "p": 0.037}, "isotropic_a_MHz": {"HSE06": -3.89, "DD-PBE0": -3.99, "r²SCAN": -4.7, "PBEsol": -2.52}, "core's_part_of_a_in_HSE06_MHz": 3.14, "axial_b_MHz": {"HSE06": -3.17, "DD-PBE0": -3.04, "r²SCAN": -4.36, "PBEsol": -5.87}, "principal_values_in_HSE06_MHz": [-10.2, -1.63, 0.19], "axis_of_b_in_HSE06": "-0.54 0.29 0.79", "quadrupole_coupling_eQVzz/h_MHz": {"HSE06": 6.06, "DD-PBE0": 6.07, "r²SCAN": 5.65, "PBEsol": 5.33}, "η_in_HSE06": 0.11}], "agreement_between_methods": {"about": "Each is against HSE06. The overlap is 1 − Σ|s − s′|/Σ(|s| + |s′|) over all atoms, and is 1 where their spins are the same. The counts and the mean are over the shells above that have a principal value of 5 MHz or more in HSE06, and the mean is of the changes' sizes, in the principal value whose axis lies nearest to that of HSE06's largest. DD-PBE0 has nearly HSE06's share of exact exchange in this host, so their agreement is little test.", "DD-PBE0": {"overlap_of_the_atoms'_spins": 0.99, "shells_with_the_same_sign_of_a": "8 of 8", "same_strongest_shell": true, "mean_change_in_the_largest_principal_value_percent": 1}, "r²SCAN": {"overlap_of_the_atoms'_spins": 0.92, "shells_with_the_same_sign_of_a": "7 of 7", "same_strongest_shell": true, "mean_change_in_the_largest_principal_value_percent": 11}, "PBEsol": {"overlap_of_the_atoms'_spins": 0.78, "shells_with_the_same_sign_of_a": "8 of 8", "same_strongest_shell": false, "mean_change_in_the_largest_principal_value_percent": 20}}, "host_crystal": {"space_group": "C2/m", "primitive_cell_Å": ["0.0000 3.0398 0.0000", "-1.3888 0.0000 5.6410", "6.1283 -1.5199 0.0022"], "supercell_matrix": [[-2, -2, -1], [-4, 1, 0], [1, -1, -2]], "nearest_image_Å": 12.6}, "run_times": ["a rough start in PBEsol or PBEsol+U, an HSE06 relaxation, and the couplings in HSE06 and then in the three other methods, in VASP (170 atoms): 6,491 s on 32 vCPUs (Intel Xeon)."]}